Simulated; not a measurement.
{"what": "the Si 2p and O 1s XPS lines at a defect", "defect": "a dangling bond on Si, backed by three Si (a model of the Pb1 centre)", "place": "1.0 Å into the Si from interface 1, squeezed Si(001) under SiO₂", "stack": "SiO₂ on squeezed Si(001)", "series": ["XPS lines: the dangling bond left at site 109 in a stack of SiO₂ on Si(001) (model 3), and in stacks of the same bonding, by the stack's biaxial strain", "XPS lines: the dangling bonds of one stack, in a stack of SiO₂ on squeezed Si(001)"], "model": "The clean cell has 208 atoms and is 10.7 × 10.7 Å in the plane. It repeats 18 Å of Si and 12 Å of amorphous SiO₂, with no vacuum. In the plane the Si is squeezed by 1.5% from r²SCAN's lattice constant (a = 5.444 Å), and the oxide with it. The film is one small, fully bonded network of about 2.2 g/cm³, which stands in for the glass. The channel's atoms with one, two and three bonds to O number 2, 5 and 2 at interface 1, and 2, 5 and 0 at interface 2. The cell has the bonds of a model of SiO₂ on Si(001). That is one of 48 networks that were annealed by switching bonds under a model of springs, with six H atoms on chosen sorts of site. The learned potential PET-MAD relaxed the lowest, and r²SCAN chose among eight for a low energy, a clean gap, a small field in the channel and a usual density. The cell was aged until 47 anneals and pushes with PET-MAD proposed nothing that r²SCAN put 0.01 eV lower. r²SCAN then relaxed its atoms and its period. A real interface has many local structures, and this is only one. The disorder of so small a cell leaves a built-in field of about 0.5 V/nm in the film, in HSE06, which shifts its levels with depth.", "method": "XPS binding energies by ΔSCF in VASP 6.6.1, with plane waves to 420 eV and PAW potentials, in the screened hybrid HSE06, the meta-GGA r²SCAN and the GGA PBEsol, each self-consistent. A binding energy is the total energy with one core electron taken from one atom, less the ground state's, with the atoms held. The valence electrons relax about the hole. The hole is spherical and has no spin, and the other core electrons are frozen, so there are no multiplets, spin–orbit splittings, satellites or widths. The structures were relaxed beforehand in our DFT code's HSE06. The runs have the one k-point (¼, ¼, ¼). The electron leaves the cell, and the hole's periodic images are removed by this study's own solution of Komsa and Pasquarello's model, with the layers' calculated optical permittivities. That leaves a lone hole at its nearest interface, with the thick layer on each side going on for ever, and with any layer of under 8.5 Å between them as it is. No layer has free carriers. The defect has the lowest form that a search found near its site, from starts that were built by rule or proposed by learned potentials. It's named as it was built, and its bonds show what it became. Only a few of the added and near atoms have a hole. Most near ones were picked for a bond to an added atom or for the largest change of their potential in our DFT code, so they aren't typical. Each charge has the spin that a search for lower electronic states found in our DFT code, and keeps it with the hole. Of the charges that stayed at the defect, those given are up to three that HSE06 has lowest as the Fermi level crosses the gap of Si, with the one at its top, and the neutral one of a bare O vacancy. None under −4 was tried, and those over +4 only for some impurities and added protons. The defect's own images are removed by that model too, with static permittivities, and its cell is lined up with the clean stack at the far atoms. The PAW files are H, O and Si_GW. VASP's warning from BRMIX comes once, as a charged cell's run starts from neutral atoms' densities, and is harmless there. Where mixing didn't settle, a run went on by direct minimisation, and any error from FEXCP is that first try's.", "known_errors": "Against measurements, this study's HSE06 values (r²SCAN's at metals) were off on average by 0.32 eV (28.4%) in 55 shifts of atoms at interfaces or defects (with the right sign in 50 of the 51 of 0.3 eV or more), 0.33 eV (12.1%) in 16 shifts between layers (with the right sign in 16 of the 16 of 0.3 eV or more) and 0.42 eV (42% of a typical shift of 1 eV) in 38 lines counted from another element's or from a metal's Fermi level. Our marks are 25% with nine right signs in ten for each of the first two groups, and 0.5 eV for the third. By those, the first misses. Without GeO₂'s values, whose miss led us to change Ge's PAW file, the first group was 0.29 eV (26.6%) off, and the first misses. 49 more measured values have no calculated one. A measured peak's assignment to a bonding is itself often inferred, and some were measured on another shell, as Ga's and Ge's 3d. Of the shifts in the first two groups, Si's 36 were 0.20 eV (10.8%) off; O's 12 were 0.50 eV (32.1%) off. As a test of the frozen core, HSE06's shifts between gas molecules were set against all-electron ΔSCF in PySCF: Si 2p was, on average over 5 shifts, 0.26 eV (12%) too large; O 1s was, on average over 15 shifts, 0.02 eV (1%) off. In r²SCAN, a cell of twice the area moved six shifts in three clean stacks by up to 0.04 eV (4% of a shift of 1 eV), and a 4 × 4 mesh of k-points by up to 0.01. A shift between two layers includes this model's interface dipole. Its error can only be judged from the band offsets, which have the functional's own error too. Over this study's defects the size checks average 0.02, 0.03 and 0.07 eV at charges 0, ±1 and ±2 (about 9, 3 and 6% of the initial-state changes), though far-reaching forms have none. At ±3 and ±4, where few have one, the correction for the defect's images averages 0.4 eV (25%). No higher charge has one, so those are the least sure. ", "notes": ["The Fermi levels given are this cell's. With the changes of HSE06's energies in a cell of twice the area, another charge is the lowest over 3% of the gap, and charge +1 is never the lowest.", "An unpaired electron splits the lines of the atoms that it lies on, and the values are of the mean.", "No value is given where it wasn't run, as r²SCAN's hole had drawn electrons into an empty level. That is so in HSE06 for Si102 in charge +1 and Si102 in charge 0.", "No value is given where the hole pulls an empty level under the filled ones, and draws electrons into it, which sudden photoemission need not do. That is so in r²SCAN and PBEsol for Si102 in charge +1 and Si102 in charge 0.", "No value is given where the far atoms' levels don't move as a lone hole would move them, so that its images can't be removed. That is so in r²SCAN and PBEsol for O108 in charge +1."], "conventions": "A shift is positive where the binding energy is higher, and counts from a layer's mean line in the clean stack: Si 2p from that of the Si and O 1s from that of the amorphous SiO₂. A mean line is that of the layer's regular inner atoms, with their mean initial state and the mean screening of up to three of them. A shift's initial-state part is that of the core's Kohn–Sham level in the ground state, and its final-state part is the rest, which comes from how the hole is screened. Each binding energy is calculated as a difference from the same line in a gas, and put on an absolute scale by the measured Si 2p at 107.3 eV in SiH₄ (as given in Ozaki, arXiv:1607.05544, 2016) and O 1s at 539.9 eV in H₂O (as given in Huang, J. Chem. Theory Comput., 20, 7990, 2024). A shift uses no measured value. The valence edge of Si is its bulk's, at the layer's middle in the clean stack, in each functional's own bands, and a crystal's includes spin–orbit coupling. Its distance from this cell's last filled level is our DFT code's, with r²SCAN's for PBEsol. A measurement from the Fermi level is higher by that level's height over the edge. An IAO charge is an atom's charge in our DFT code's intrinsic atomic orbitals, in HSE06, without the hole. Atoms keep their numbers in the clean stack. A depth counts from the plane that divides two layers, which an interface's own atoms can lie on either side of. Both interfaces are squeezed Si(001) under SiO₂. Added atoms follow the last. A change is an atom's binding energy with the defect, less its own in the clean stack. Places in Å count from the defect's centre, with z across the layers. A size check is what a cell of twice the area, relaxed again, would add to a line's initial-state part, going by the potential at that atom in our DFT code's HSE06. The values don't include it.", "mean_lines_of_the_clean_stack": [{"line": "Si 2p", "layer": "Si", "inner_atoms": 72, "of_which_a_hole_counts_in_the_mean": 1, "shift_eV": "the zero", "Si 2p binding energy from the valence edge of Si, eV": {"HSE06": 99.18, "r²SCAN": 99.31, "PBEsol": 99.63}, "standard_deviation_of_their_initial_state_shifts_in_PBEsol_eV": 0.08, "slope_of_the_layer's_initial_state_shifts_along_z_in_PBEsol_eV_per_nm": -0.03, "part of the line that is screening by the other layers, in the continuum model, eV": 0.02}, {"line": "Si 2p", "layer": "amorphous SiO₂", "inner_atoms": 17, "of_which_a_hole_counts_in_the_mean": 3, "shift_eV": {"HSE06": 4.2, "r²SCAN": 4.31, "PBEsol": 3.92}, "Si 2p binding energy from the valence edge of Si, eV": {"HSE06": 103.37, "r²SCAN": 103.62, "PBEsol": 103.55}, "standard_deviation_of_their_initial_state_shifts_in_PBEsol_eV": 0.21, "slope_of_the_layer's_initial_state_shifts_along_z_in_PBEsol_eV_per_nm": 0.63, "part of the line that is screening by the other layers, in the continuum model, eV": -0.21}, {"line": "O 1s", "layer": "amorphous SiO₂", "inner_atoms": 28, "of_which_a_hole_counts_in_the_mean": 3, "shift_eV": "the zero", "O 1s binding energy from the valence edge of Si, eV": {"HSE06": 532.43, "r²SCAN": 532.74, "PBEsol": 532.91}, "standard_deviation_of_their_initial_state_shifts_in_PBEsol_eV": 0.15, "slope_of_the_layer's_initial_state_shifts_along_z_in_PBEsol_eV_per_nm": 0.63, "part of the line that is screening by the other layers, in the continuum model, eV": -0.21}], "the_same_atoms_in_the_clean_stack": [{"atom": "Si102", "place": "1.0 Å into the Si from interface 1", "bonds_angstrom": {"H109": 1.469, "Si91": 2.312, "Si97": 2.321, "Si94": 2.327}, "iao_charge": -0.01, "Si 2p shift, eV": {"HSE06": -0.06, "r²SCAN": -0.03, "PBEsol": -0.08}, "parts_of_PBEsol's_shift_eV": {"initial_state": -0.42, "final_state": 0.34}}, {"atom": "O108", "place": "0.5 Å into the Si from interface 1", "bonds_angstrom": {"Si97": 1.626, "Si90": 1.691}, "bond_angles_degrees": [116], "iao_charge": -0.88, "O 1s shift, eV": {"HSE06": -1.62, "r²SCAN": -1.62, "PBEsol": -1.6}, "parts_of_PBEsol's_shift_eV": {"initial_state": -0.11, "final_state": -1.49}}], "with_the_defect": [{"charge": "+1", "net_spin_moment_mu_B": 0, "Fermi levels at which our DFT code's HSE06 has it lowest of the charges that stayed at the defect, in eV over the valence edge of Si where that layer comes nearest, in a gap of 0.95 eV": [0.0, 0.03], "place": "1.4 Å into the Si from interface 1", "atoms_with_a_hole": [{"atom": "Si102", "which": "0.0 Å from the defect's centre", "place": "1.4 Å into the Si from interface 1", "bonds_angstrom": {"Si91": 2.254, "Si94": 2.274, "Si97": 2.354}, "bond_angles_degrees": [114, 116, 123], "iao_charge": 0.14, "size_check_eV": 0.05}, {"atom": "O108", "which": "3.3 Å from the defect's centre", "place": "0.5 Å into the Si from interface 1", "bonds_angstrom": {"Si97": 1.615, "Si90": 1.698}, "bond_angles_degrees": [117], "iao_charge": -0.88, "O 1s shift, eV": {"HSE06": -1.15}, "change_eV": {"HSE06": 0.47}, "size_check_eV": 0.01}], "near_atoms_angstrom": {"Si102": [0.0, 0.0, 0.0], "Si91": [0.92, 1.9, -0.8], "Si94": [-1.87, -0.93, -0.89], "Si97": [1.5, -1.56, 0.93], "Si81": [2.22, 0.4, -2.1], "O197": [0.82, -2.16, 2.24], "O107": [1.76, -2.73, -0.15], "O108": [2.99, -0.95, 0.94], "Si86": [-0.54, -2.28, -2.3], "O152": [-2.4, 0.71, 2.5], "O191": [-0.49, 2.68, 2.57], "Si73": [0.87, -0.89, -3.54], "Si90": [3.71, -0.65, -0.57], "Si101": [-2.88, -2.47, 0.58], "Si88": [-0.54, 3.18, -2.11], "Si85": [-3.19, 0.57, -2.09], "Si89": [0.72, -3.71, -0.95]}, "PBEsol's initial-state changes of the near atoms' lines, with no hole, eV": {"Si102 2p": 1.34, "Si91 2p": 0.63, "Si94 2p": 0.51, "Si97 2p": 0.56, "Si81 2p": 0.58, "O197 1s": 0.39, "O107 1s": 0.43, "O108 1s": 0.44, "Si86 2p": 0.48, "O152 1s": 0.39, "O191 1s": 0.33, "Si73 2p": 0.32, "Si90 2p": 0.36, "Si101 2p": 0.37, "Si88 2p": 0.26, "Si85 2p": 0.24, "Si89 2p": 0.3}}, {"charge": "0", "net_spin_moment_mu_B": 1, "hirshfeld_spins_in_dft's_HSE06": {"Si102": 0.56}, "Fermi levels at which our DFT code's HSE06 has it lowest of the charges that stayed at the defect, in eV over the valence edge of Si where that layer comes nearest, in a gap of 0.95 eV": [0.03, 0.95], "place": "1.0 Å into the Si from interface 1", "atoms_with_a_hole": [{"atom": "Si102", "which": "0.0 Å from the defect's centre", "place": "1.0 Å into the Si from interface 1", "bonds_angstrom": {"Si91": 2.299, "Si94": 2.309, "Si97": 2.326}, "bond_angles_degrees": [108, 109, 112], "iao_charge": -0.11, "size_check_eV": 0.0}, {"atom": "O108", "which": "3.3 Å from the defect's centre", "place": "0.5 Å into the Si from interface 1", "bonds_angstrom": {"Si97": 1.627, "Si90": 1.692}, "bond_angles_degrees": [117], "iao_charge": -0.88, "O 1s shift, eV": {"HSE06": -1.63, "r²SCAN": -1.64, "PBEsol": -1.63}, "parts_of_PBEsol's_shift_eV": {"initial_state": -0.11, "final_state": -1.52}, "change_eV": {"HSE06": -0.01, "r²SCAN": -0.02, "PBEsol": -0.03}, "parts_of_PBEsol's_change_eV": {"initial_state": 0.0, "final_state": -0.03}, "size_check_eV": -0.01}], "near_atoms_angstrom": {"Si102": [0.0, 0.0, 0.0], "Si91": [1.05, 1.68, -1.17], "Si94": [-1.66, -1.03, -1.23], "Si97": [1.58, -1.62, 0.55], "O197": [1.06, -2.41, 1.85], "O152": [-2.32, 0.63, 2.18], "O108": [3.1, -1.04, 0.55], "O107": [1.85, -2.74, -0.59], "O191": [-0.38, 2.6, 2.22], "Si81": [2.38, 0.32, -2.51], "Si86": [-0.44, -2.38, -2.69], "Si101": [-2.74, -2.55, 0.18], "Si125": [-1.95, 2.2, 2.41], "Si99": [2.63, 2.81, 0.13], "Si85": [-3.03, 0.43, -2.44], "Si88": [-0.37, 3.03, -2.45], "O171": [-3.27, -1.76, 1.51]}, "PBEsol's initial-state changes of the near atoms' lines, with no hole, eV": {"Si102 2p": 0.25, "Si91 2p": 0.05, "Si94 2p": 0.02, "Si97 2p": 0.07, "O197 1s": -0.04, "O152 1s": 0.08, "O108 1s": 0.0, "O107 1s": 0.01, "O191 1s": 0.04, "Si81 2p": 0.05, "Si86 2p": 0.03, "Si101 2p": -0.01, "Si125 2p": 0.02, "Si99 2p": 0.0, "Si85 2p": -0.03, "Si88 2p": -0.02, "O171 1s": -0.01}}], "median minutes for one hole on 32 CPUs, with each functional starting from the last one's orbitals": {"PBEsol": 2.1, "r²SCAN": 3.0, "HSE06": 11.0}, "run_times": ["single points of the ground state in VASP, in PBEsol, then r²SCAN, then HSE06, 3 runs (207 to 208 atoms): 1,112 to 3,143 s each on 32 vCPUs (AMD EPYC).", "single points with a core hole in VASP, in PBEsol, then r²SCAN, then HSE06, 11 runs (207 to 208 atoms): 728 to 1,589 s each on 32 vCPUs (AMD EPYC, Intel Xeon).", "single points with a core hole in VASP, in PBEsol, then r²SCAN, 2 runs (207 atoms): 578 to 585 s each on 32 vCPUs (AMD EPYC, Intel Xeon)."]}